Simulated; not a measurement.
{"formula": "MgNiO3", "space_group": "R-3", "property": "band gap", "method": {"name": "HSE06, without phonons or spin–orbit coupling, but for the values that name the coupling", "program": "dft", "known_error": "In our tests on eight compounds of Cr, Fe, Co or Ni without moments, HSE06's gap was always wider than the measured one, by 0.5 to 2.3 eV, about as much as it lay above plain r²SCAN's."}, "notes": ["If this gap lies between the filled and the empty d levels of Ni, HSE06 may overstate it, since in pyrite it sets such levels over 1 eV farther apart than GW does (Zhang and Jiang, 2021, Front. Chem. 9, 747972).", "HSE06's band edges were sought on its k-mesh, at points where the ground state's bands lie at or near their edges, and where its own levels pointed to a narrower gap. So a place that symmetry doesn't fix is usually taken from those bands, and is only rough.", "Coordinates of k are in the reciprocal axes of the conventional cell."], "values": {"band_gap_eV": 3.12, "gap_type": "indirect", "valence_top_at": "Γ", "conduction_bottom_at": "near k = (0.6, −0.33, 1.05)", "least_direct_gap_eV": 3.15, "least_direct_gap_at": "near k = (0.65, −0.28, 0.06)", "band_gap_with_spin_orbit_eV": 3.12}, "structure": {"cell": {"a": 4.879, "c": 13.523}, "sites": [["Mg", "6c", 0, 0, 0.1392], ["Ni", "6c", 0, 0, 0.3396], ["O", "18f", 0.0181, 0.3778, 0.923]], "relaxed_in": "r²SCAN+U (U = 2.4 eV on Ni)", "starting_structure": "a guess, made by putting other elements into another crystal's structure, and relaxing or resizing it with learned potentials"}, "ground_state": {"method": "r²SCAN+U", "program": "dft", "energy_above_hull_meV_per_atom": 78, "band_gap_eV": 1.9, "magnetic_order": "none"}, "notes_on_the_results": {"notes": ["Spin–orbit coupling doesn't change the gap in r²SCAN on this structure, and so is taken not to change HSE06's."]}, "run_times": {"this_property": ["HSE06 single point with band energies (10 atoms, 100 k-points, bands at 3 k-points): 17 s on 16 vCPUs (AMD EPYC).", "r²SCAN single point, 2 runs (10 atoms): 2 s (100 k-points) and 5 s (432 k-points) on 4 vCPUs (AMD EPYC).", "r²SCAN single point with band energies, 3 runs (10 atoms, 100 k-points): from 3 s (bands at 19 k-points) to 7 s (bands at 66 k-points) on 4 vCPUs (AMD EPYC), summing to 16 s.", "r²SCAN+SOC single point with band energies (10 atoms, 100 k-points, with a search for the band edges): 66 s on 16 vCPUs (Intel Xeon).", "Together these used 24 vCPU-minutes.", "Of these, the runs added for a hybrid functional used 4.5 vCPU-minutes.", "Of these, the runs added for a study of the band edges with spin–orbit coupling used 19 vCPU-minutes."]}}